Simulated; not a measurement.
{"formula": "TaNb3Ga2", "space_group": "Cmmm", "property": "optical response and colour of a metal", "method": {"name": "r²SCAN", "program": "dft", "known_error": "In our tests on 21 metals, its reflectance near 633 nm missed the measured one by 4 percentage points in the median, but by 19 to 28 in copper, TiN and AuAl₂, and in an earlier test by 38 in VN."}, "notes": ["The spectrum is that of independent particles, without local fields or spin–orbit coupling. The free electrons' damping isn't calculated, but taken as 0.1 eV. The transitions between bands are smeared by 0.1 eV, and their lifetimes, which would smooth peaks and dips, are left out.", "A reflectance is a flat surface's at normal incidence, and the colour is that of its mirror reflection in daylight. They and ε are means over polarisations. The film is free-standing and has that mean ε, and the sunlight is AM1.5G. The sphere is far smaller than the wavelength, and a value for a range is a mean over photon energy.", "The lowest plasmon is taken as the first energy at which ε₁ rises through zero with an ε₂ under 2, or under 5 if that zero is sharp. The strongest peak of energy loss can lie far higher. Over 8 eV ε₁ often grazes zero, so the plasmon can be many eV wide, and another zero could have counted. Its energy hasn't been tested against measurement."], "values": {"unscreened_plasma_energy_of_free_electrons_eV": 3.8, "least_unscreened_plasma_energy_over_polarisations_eV": 3.42, "polarisation_of_plasmon_and_onset": "along a", "lowest_plasmon_eV": 19.39, "interband_onset_eV": null, "reflectance_percent": {"450 nm": 55, "550 nm": 58, "633 nm": 58, "650 nm": 58}, "permittivity_at_633_nm": {"ε1": 2.2, "ε2": 28}, "interband_ε2": {"0.5 eV": 81, "0.75 eV": 59, "1 eV": 38, "1.25 eV": 31, "1.5 eV": 31, "2 eV": 28, "3 eV": 19, "5 eV": 11}, "colour_CIELAB": {"L*": 80, "a*": 0, "b*": 3, "C*": 3}, "sunlight_absorbed_by_an_opaque_piece_percent": 40, "daylight_through_a_10_nm_film_percent": 17, "width_of_hyperbolic_range_eV": 0.0, "absorption_of_a_small_sphere_in_water_um2_per_um3": {"400 to 700 nm": 11, "700 to 1350 nm": 4.2}, "mean_interband_ε2_from_800_to_2500_nm": 46}, "structure": {"cell": {"a": 4.262, "b": 13.089, "c": 3.637}, "sites": [["Ta", "2a", 0, 0, 0], ["Nb", "2c", 0.5, 0, 0.5], ["Nb", "4j", 0, 0.1746, 0.5], ["Ga", "4i", 0, 0.3424, 0]], "relaxed_in": "r²SCAN", "starting_structure": "a calculated one from the Alexandria database"}, "ground_state": {"method": "r²SCAN", "program": "dft", "energy_above_hull_meV_per_atom": 95, "magnetic_order": "none"}, "notes_on_the_results": {"notes": ["The free electrons' plasma energy is 3.80 eV (4.3 along a, 3.4 along b and 3.6 along c). The plasmon is given for light polarised along a, where the crystal conducts best. That polarisation's ε₁ first rises through zero at 1.13 eV, but with an ε₂ of 33 that is too damped to count as a plasmon. The lowest zero that is sharp, or has little loss, is the plasmon at 19.39 eV.", "For light polarised along a, the ε₂ of the transitions between bands is already over 1 at 0.3 eV, the lowest energy that is looked at, so no onset is given. A clear window, in which it stays under 1 just above the plasmon, is looked for only where the plasmon lies under 5 eV.", "At 633 nm, depending on the polarisation, it reflects 56% along a, 61% along b and 56% along c, a contrast of 4 points by the unrounded values.", "The absorption of a small sphere of it in water has no strong, clear peak between 0.5 and 5 eV, but rises to 48 μm² per μm³ by 5 eV. The sphere's plasmon needs ε₁ near −3.5 and a small ε₂.", "From 2.07 eV to 4.20 eV, ε₁ is negative for one polarisation and positive for another, and that is the widest of several such stretches. But to count as hyperbolic it has to be larger in size than ε₂ in both, and no such range is 0.05 eV wide. Within that stretch it comes nearest at 3.84 eV, where ε is −2.7 + 15i along a, −2.2 + 12i along b and 2.7 + 15i along c."]}, "run_times": {"this_property": ["r²SCAN single point with independent-particle optics (6 atoms, 560 k-points, 140-point k-mesh for the optics, 91 bands, k·p interpolation between the k-points): 37 s on 4 vCPUs (AMD EPYC)."]}}